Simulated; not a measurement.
{"formula": "ReCl3", "space_group": "R-3m", "property": "relaxed structure and ground state", "method": {"name": "rVV10", "program": "VASP 6.6.1", "in_general": "The crystal is relaxed with density functional theory in VASP, a plane-wave PAW code, using rVV10, a nonlocal van der Waals functional, with spin. DFT starts from a learned potential's guess (PET-MAD or PET-OMat) where that lies near the starting structure, and from the starting structure too where the guess goes far. A few collinear magnetic orders are tried wherever a moment survives, and the relaxation keeps the starting symmetry unless such an order lowers it. All this is at 0 K, for perfectly ordered crystals, without zero-point energy, spin–orbit coupling or a Hubbard U. VASP gives the energies, forces and stresses, and our own optimiser moves the atoms and the cell, with the stress corrected for the finite cutoff."}, "structure": {"cell": {"a": 10.435, "c": 19.475}, "sites": [["Re", "18h", 0.0786, 0.9214, 0.2718], ["Cl", "18h", 0.1055, 0.8945, 0.1569], ["Cl", "18h", 0.1059, 0.8941, 0.3927], ["Cl", "18h", 0.1558, 0.8442, 0.7255]], "relaxed_in": "rVV10", "starting_structure": "a measured one from the Crystallography Open Database", "before_relaxation": {"space_group": "R-3m", "cell": {"a": 10.33, "c": 20.36}, "sites": [["Re", "18h", 0.0803, 0.9197, 0.2738], ["Cl", "18h", 0.0957, 0.9043, 0.1622], ["Cl", "18h", 0.1041, 0.8959, 0.3898], ["Cl", "18h", 0.1585, 0.8415, 0.7213]]}}, "values": {"volume_Å3_per_atom": 25.51, "density_g_per_cm3": 4.76, "formation_energy_eV_per_atom": -0.85, "band_gap_eV": 0.79, "least_direct_gap_eV": 0.82, "magnetic_order": "none"}, "measured": ["Measured at an unlisted temperature: a = 10.330 Å and c = 20.360 Å (Cotton and Mague, Inorganic Chemistry 3, 1402, 1964; COD 4343759). The relaxed volume is 2.4% smaller. In the measured cell, the relaxed fractional coordinates put every atom within 0.21 Å of its measured place."], "notes_on_the_results": {"notes": ["Relaxed ReCl₃: space group R-3m, 24 atoms in the primitive cell, 25.51 Å³ per atom, 4.76 g/cm³", "Neighbours: Re has 5 Cl at 2.29 to 2.69 Å and 2 Re at 2.46 Å. Cl1 has 1 Re at 2.29 Å. Cl2 has 2 Re at 2.41 and 2.69 Å (103° apart). Cl3 has 2 Re at 2.44 Å (61° apart).", "The strongest bonds, judged by their lengths, form layers, and the shortest contact between those is Cl–Cl at 3.39 Å.", "DFT ends in this structure both from the starting structure and from a learned potential's guess.", "Formation energy: −0.850 eV per atom, from hcp Re (space group P6_3/mmc) and Cl₂ molecules.", "Magnetism: no moments. No lower state came from starting with parallel or opposed spins.", "Band gap (rVV10): 0.79 eV, indirect, from a point near k = (0.39, 0.39, 0) to the zone-boundary point k = (0, 0, 1.5). The least direct gap is 0.82 eV, at the zone-boundary point k = (0, 0, 1.5). Here k is in the reciprocal axes of the conventional cell."]}, "run_times": {"this_calculation": ["VASP, rVV10 single point, 6 runs (24 atoms): from 58 s (3×3×3 k-mesh, light settings) to 3.1 min (3×3×3 k-mesh, spin-polarised, light settings) on 32 vCPUs, summing to 13 min.", "The learned potential PET-OMat, finite-difference Hessian to precondition DFT's relaxation, 4 runs (24 atoms): 9 to 10 s each on 4 vCPUs (AMD EPYC), summing to 39 s.", "VASP, rVV10 relaxation, 4 runs (24 atoms): from 4.7 min (3×3×3 k-mesh, 3 steps) to 9.2 min (9 k-points, 10 steps) on 32 vCPUs, summing to 24 min.", "VASP, rVV10 single point with band energies (24 atoms, 50 k-points, bands at 71 k-points): 12 min on 32 vCPUs (Intel Xeon).", "Together these used 27 vCPU-hours."]}}